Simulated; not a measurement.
{"material": "amorphous La₀.₆Lu₀.₄O₁.₅ on monolayer MoS₂", "family": "amorphous insulators on monolayer channels", "design": {"channel": "MoS2", "host": "La", "guest": "Lu", "share": 0.4, "nitrogen": 0}, "what": "one cell of amorphous La₀.₆Lu₀.₄O₁.₅", "formula": "La23Lu15O57", "method": "Quenched from the melt with the learned potential PET-MAD, which also gave the vibrations, and relaxed with its cell in r²SCAN (our DFT code). The gap with vibrations is from one snapshot, so its difference from the gap at rest is noisy. A gap is at Γ. It passes over one filled level for every 20 anions, and up to as many empty ones that are spread over fewer than ten atoms. The optical permittivity is from r²SCAN in VASP.", "check_against_measurements": {"summary": "This method failed its check, against 20 barriers for holes by photoemission on MoS₂ and WS₂ of one or more layers. A change of insulator was 1.31 eV off (root mean square), where 0.5 was allowed and predicting no change gives 1.28. The values were 1.0 eV off, and the worst, one each of TiO₂ and ZnO, 2.5 eV. Three changes of channel on silica were 0.95 eV off, against 0.57. Six conduction edges by internal photoemission were from 0.4 eV too low to 1.4 eV too high. These figures are from before hydrogen was tethered to the anions in the melt. The channel's gap, which the barrier for electrons subtracts, is unchecked, as are the density, the permittivity and the bonds.", "properties": {}}, "caveats": ["By our own rule, a cell is partly crystallised if its cations' strongest Bragg peak is over half a perfect crystal's. Glassy ones have 0.15 to 0.4 of it, and some lie between.", "The hybrid's gaps of these glasses can miss those of real films by about 2 eV either way. Silica's is 9.9 eV against a measured 8.9 (Afanas'ev and Stesmans, 2000)."], "quench_ps": 13.8, "partly_crystallised": false, "density_g_cm3": 6.99, "optical_permittivity_zz": 3.897, "gap_ev": {"r2scan": 3.588, "hse06": 4.646, "dielectric_dependent_pbe0": 5.437, "dielectric_dependent_pbe0_with_vibrations": 5.016}, "cations": {"La": {"anions_around": 6.261, "median_bond_angstrom": 2.46}, "Lu": {"anions_around": 5.467, "median_bond_angstrom": 2.203}}, "largest_force_left_ev_angstrom": 0.025, "structure_from_learned_potential": {"lattice_angstrom": [[11.644, 0.0, 0.0], [0.0, 11.644, 0.0], [0.0, 0.0, 11.644]], "sites_fractional": [["O", 0.8121, 0.749, 0.3492], ["La", 0.0439, 0.0704, 0.432], ["Lu", 0.26, 0.9656, 0.6932], ["O", 0.034, 0.696, 0.5699], ["Lu", 0.4987, 0.8626, 0.6118], ["Lu", 0.3782, 0.4322, 0.024], ["O", 0.3928, 0.1476, 0.2792], ["O", 0.8238, 0.992, 0.459], ["La", 0.5246, 0.1209, 0.7776], ["O", 0.3088, 0.9838, 0.0741], ["La", 0.1587, 0.8376, 0.0319], ["La", 0.7373, 0.8143, 0.7804], ["La", 0.7735, 0.2757, 0.8842], ["O", 0.8635, 0.1918, 0.0491], ["O", 0.6993, 0.2117, 0.7061], ["La", 0.2412, 0.1364, 0.9399], ["O", 0.6361, 0.4142, 0.8021], ["La", 0.2419, 0.2898, 0.2495], ["Lu", 0.6129, 0.4693, 0.1971], ["O", 0.2615, 0.3006, 0.4487], ["O", 0.1563, 0.8551, 0.8165], ["O", 0.4635, 0.8226, 0.1788], ["O", 0.8954, 0.1232, 0.7944], ["O", 0.1486, 0.0986, 0.2651], ["La", 0.6359, 0.3626, 0.6089], ["O", 0.1415, 0.0906, 0.7568], ["Lu", 0.9398, 0.8339, 0.2576], ["Lu", 0.7407, 0.5982, 0.4277], ["La", 0.4633, 0.8657, 0.9732], ["O", 0.1969, 0.3277, 0.8339], ["O", 0.0733, 0.0232, 0.9953], ["Lu", 0.9224, 0.3638, 0.4425], ["O", 0.6723, 0.2892, 0.1917], ["La", 0.619, 0.8367, 0.2918], ["La", 0.595, 0.5802, 0.8911], ["O", 0.6632, 0.8254, 0.987], ["La", 0.3203, 0.9611, 0.2675], ["O", 0.3922, 0.5154, 0.8585], ["O", 0.9211, 0.2016, 0.5467], ["La", 0.888, 0.646, 0.9967], ["O", 0.4088, 0.2605, 0.9586], ["O", 0.3173, 0.7345, 0.9796], ["O", 0.8971, 0.8537, 0.9262], ["O", 0.8989, 0.917, 0.6772], ["Lu", 0.0143, 0.1261, 0.1341], ["La", 0.1932, 0.7707, 0.4739], ["O", 0.1265, 0.2676, 0.074], ["O", 0.2249, 0.7872, 0.2361], ["O", 0.6346, 0.1179, 0.9495], ["O", 0.4908, 0.8747, 0.4273], ["O", 0.8964, 0.9912, 0.1953], ["Lu", 0.8923, 0.8206, 0.5236], ["O", 0.3212, 0.7974, 0.6344], ["Lu", 0.1034, 0.5702, 0.2205], ["La", 0.4183, 0.1671, 0.4826], ["O", 0.6144, 0.2126, 0.4654], ["O", 0.037, 0.4164, 0.5803], ["O", 0.5364, 0.7586, 0.7766], ["O", 0.6416, 0.0207, 0.2], ["O", 0.7928, 0.6259, 0.8265], ["O", 0.0629, 0.4297, 0.3331], ["O", 0.5872, 0.6124, 0.3207], ["O", 0.4226, 0.0267, 0.6233], ["La", 0.9323, 0.5629, 0.6894], ["La", 0.8675, 0.3647, 0.1611], ["O", 0.9918, 0.4984, 0.0894], ["La", 0.3761, 0.651, 0.2116], ["La", 0.7437, 0.1332, 0.3338], ["La", 0.5231, 0.185, 0.1214], ["O", 0.5017, 0.558, 0.0733], ["La", 0.7712, 0.9926, 0.0312], ["O", 0.7675, 0.7049, 0.5856], ["O", 0.0152, 0.7215, 0.1443], ["O", 0.8029, 0.4644, 0.5514], ["Lu", 0.004, 0.968, 0.8241], ["O", 0.3733, 0.0059, 0.845], ["O", 0.7387, 0.504, 0.0606], ["Lu", 0.7995, 0.0735, 0.6333], ["O", 0.2331, 0.5028, 0.1112], ["O", 0.646, 0.9691, 0.6819], ["O", 0.4508, 0.278, 0.6552], ["Lu", 0.3395, 0.3902, 0.7438], ["O", 0.2348, 0.5931, 0.3652], ["O", 0.0309, 0.869, 0.4023], ["La", 0.0356, 0.2543, 0.7125], ["O", 0.9261, 0.2217, 0.3043], ["O", 0.2709, 0.5175, 0.6403], ["La", 0.2563, 0.6718, 0.7882], ["O", 0.7937, 0.4588, 0.3215], ["O", 0.9462, 0.381, 0.843], ["Lu", 0.0905, 0.4283, 0.9519], ["O", 0.2091, 0.9846, 0.5069], ["O", 0.4394, 0.3693, 0.1869], ["Lu", 0.1877, 0.4616, 0.4876], ["O", 0.0714, 0.5944, 0.8666]]}, "structure_after_r2scan": {"lattice_angstrom": [[11.778, 0.234, -0.067], [0.234, 11.765, 0.12], [-0.067, 0.12, 11.546]], "sites_fractional": [["O", 0.8105, 0.7458, 0.3422], ["La", 0.038, 0.0614, 0.4271], ["Lu", 0.2586, 0.9641, 0.692], ["O", 0.0335, 0.6921, 0.5758], ["Lu", 0.4964, 0.8646, 0.6144], ["Lu", 0.3808, 0.4396, 0.027], ["O", 0.3926, 0.1507, 0.2765], ["O", 0.821, 0.9902, 0.4579], ["La", 0.5246, 0.12, 0.7751], ["O", 0.3104, 0.9825, 0.0756], ["La", 0.1642, 0.8408, 0.0427], ["La", 0.7371, 0.819, 0.785], ["La", 0.7727, 0.2733, 0.8803], ["O", 0.8627, 0.1918, 0.049], ["O", 0.6944, 0.21, 0.7043], ["La", 0.2421, 0.1337, 0.9395], ["O", 0.6399, 0.4175, 0.798], ["La", 0.2395, 0.2881, 0.2447], ["Lu", 0.6158, 0.4696, 0.1986], ["O", 0.2677, 0.3042, 0.4447], ["O", 0.1582, 0.8547, 0.8185], ["O", 0.4684, 0.8212, 0.1831], ["O", 0.8932, 0.1208, 0.7917], ["O", 0.1507, 0.1002, 0.2678], ["La", 0.634, 0.3641, 0.6054], ["O", 0.1395, 0.0877, 0.7567], ["Lu", 0.9385, 0.8295, 0.2562], ["Lu", 0.7408, 0.5983, 0.4251], ["La", 0.4621, 0.8605, 0.9739], ["O", 0.1932, 0.3248, 0.8257], ["O", 0.076, 0.0228, 0.995], ["Lu", 0.921, 0.3618, 0.4403], ["O", 0.6765, 0.2914, 0.1855], ["La", 0.6215, 0.8443, 0.295], ["La", 0.5994, 0.578, 0.8917], ["O", 0.6633, 0.8403, 0.9887], ["La", 0.3255, 0.9643, 0.275], ["O", 0.391, 0.5158, 0.8556], ["O", 0.9176, 0.1976, 0.5424], ["La", 0.8936, 0.65, 0.9958], ["O", 0.3994, 0.2653, 0.9655], ["O", 0.3158, 0.7314, 0.987], ["O", 0.8982, 0.8577, 0.9318], ["O", 0.8958, 0.9143, 0.6794], ["Lu", 0.0162, 0.1254, 0.1322], ["La", 0.1917, 0.7636, 0.4774], ["O", 0.1203, 0.2647, 0.0699], ["O", 0.2351, 0.7968, 0.249], ["O", 0.6345, 0.126, 0.9484], ["O", 0.4915, 0.8762, 0.4295], ["O", 0.9034, 0.9936, 0.2003], ["Lu", 0.8918, 0.8177, 0.5262], ["O", 0.3242, 0.7949, 0.6388], ["Lu", 0.1054, 0.5625, 0.2173], ["La", 0.4273, 0.1755, 0.4795], ["O", 0.6188, 0.2173, 0.4619], ["O", 0.0351, 0.4104, 0.578], ["O", 0.5441, 0.7604, 0.78], ["O", 0.6451, 0.0246, 0.2037], ["O", 0.7935, 0.6304, 0.8289], ["O", 0.061, 0.4281, 0.3324], ["O", 0.5838, 0.6094, 0.3268], ["O", 0.4151, 0.0296, 0.6171], ["La", 0.9284, 0.559, 0.6886], ["La", 0.8684, 0.3672, 0.1544], ["O", 0.9921, 0.4981, 0.0863], ["La", 0.3844, 0.6539, 0.2223], ["La", 0.75, 0.1385, 0.3294], ["La", 0.5242, 0.192, 0.1225], ["O", 0.5017, 0.5643, 0.075], ["La", 0.7716, 0.9985, 0.0339], ["O", 0.7702, 0.7038, 0.582], ["O", 0.0243, 0.7197, 0.1468], ["O", 0.8005, 0.4618, 0.5508], ["Lu", 0.0041, 0.966, 0.825], ["O", 0.3769, 0.0059, 0.8438], ["O", 0.7371, 0.5084, 0.0575], ["Lu", 0.7971, 0.0736, 0.6307], ["O", 0.2292, 0.4876, 0.1092], ["O", 0.6422, 0.9726, 0.6805], ["O", 0.452, 0.283, 0.6549], ["Lu", 0.3366, 0.3911, 0.7454], ["O", 0.2311, 0.5891, 0.3625], ["O", 0.0269, 0.8602, 0.4019], ["La", 0.031, 0.2504, 0.7117], ["O", 0.9284, 0.2243, 0.3002], ["O", 0.2632, 0.519, 0.6391], ["La", 0.247, 0.6705, 0.7915], ["O", 0.7917, 0.4588, 0.3178], ["O", 0.945, 0.3776, 0.8427], ["Lu", 0.0898, 0.4222, 0.9485], ["O", 0.1971, 0.972, 0.5094], ["O", 0.4485, 0.3745, 0.1898], ["Lu", 0.1838, 0.4584, 0.4866], ["O", 0.0667, 0.5906, 0.863]]}, "run_times": ["r²SCAN and HSE06 on the channel in our DFT code, 2 runs (3 to 12 atoms): 8 to 30 s each on 16 vCPUs (AMD EPYC, Intel Xeon).", "melt, quench and vibrations of the glass with PET-MAD, 6 runs (95 atoms): 1,756 to 2,484 s each on 4 vCPUs (AMD EPYC).", "r²SCAN relaxation of the glass in our DFT code, 6 runs (95 atoms): 167 to 783 s each on 16 vCPUs (AMD EPYC).", "levels of the glass in our DFT code, once with HSE06 and twice with dielectric-dependent PBE0, 6 runs (95 atoms): 409 to 747 s each on 16 vCPUs (AMD EPYC, Intel Xeon).", "melt and quench of the film with PET-MAD, 16 runs (112 atoms): 1,248 to 2,432 s each on 4 vCPUs (AMD EPYC).", "relaxation of the sheet on the film with PET-MAD and D3, 16 runs (148 atoms): 366 to 640 s each on 4 vCPUs (AMD EPYC).", "r²SCAN+rVV10 relaxation of the stack in our DFT code, 16 runs (148 atoms): 103 to 236 s each on 16 vCPUs (AMD EPYC, Intel Xeon)."]}